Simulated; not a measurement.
{"material": "amorphous InGaZnO₄", "defect": "Na in place of Zn", "method": "These results are calculated by density functional theory, in the hybrid HSE06 unless a key names another functional. The film is modelled by 6 periodic cells, with no surface, which were chosen from 8 for a low energy and a wide gap. First the learned potential PET-MAD-S 1.6 quenched them from the melt at about 60 K/ps, with springs to keep hot anions from pairing. r²SCAN then aged each by keeping whichever of over 100 local disturbances lowered it, and r²SCAN+rVV10 relaxed it to zero stress. Plain r²SCAN then relaxed its atoms once more. Each site is a random Zn atom of a cell. The film only relaxes about the defect, and isn't melted or annealed with it, so an impurity that was there during growth may be bonded otherwise. Our plane-wave PAW DFT code relaxed each charge at fixed volume and spin, first in r²SCAN (500 eV) from distorted starts and from the neighbouring charges' structures, and then in HSE06 (450 eV) from the best of those, at the k-point (¼, ¼, ¼), with Γ too for the band edges. Spin–orbit coupling and zero-point motion are left out. Charged cells have Kumagai and Oba's correction, and vertical levels that of Gake et al., both in our own code, with the film's dielectric constants from perturbation theory in r²SCAN, at Γ in one to three of its cells.", "known_error": "In our tests, mostly on vacancies, H and main-group guests in oxides and nitrides, a site's thermodynamic level in HSE06 moved by 0.05 eV in VASP at the same structures (root mean square), by 0.2 in a cell four times as large, and by 0.2 with 60% more starts, which moved a mean of six sites by 0.1. Most hardly moved, and a few by 1 eV or more. Those starts moved HSE06's vertical levels by 0.4 eV, and formation energies in both HSE06 and r²SCAN by 0.2, apart from two sites in Si₃N₄. Where we compared them, HSE06's gaps of such cells lay from about 1.5 eV under measured ones (SiO₂ and AlN) to about 1 over (Nb₂O₅), so whether a level near an edge is in a real film's gap isn't settled.", "check_against_measurements": "In HSE06, eleven vertical levels in amorphous oxides were 0.9 eV from measured absorption, photoemission and detrapping energies (root mean square), which misses our bar of 0.6, though an absorption also has the attraction that these leave out. The error in a change was 1.2 eV, against 2.1 for predicting none. HSE06's thermodynamic levels in two silicate glasses failed against redox potentials in melts: under 80% of pairs were in order, and changes were worse than predicting none. A melt compensates each charge and these cells don't, and the errors follow the defect's charge, by about 1 eV for each unit.", "definitions": "A level is the Fermi level at which two relaxed charges are equal in energy, whatever barrier lies between them. A vertical level keeps the atoms of its first charge, and has no attraction between electron and hole. Each method's edges are its own highest filled and lowest empty levels of the same cell with nothing added. They can be tail states, and they and the film's own traps can lie on the miscoordinated atoms that a fast quench leaves. U is the level at which a charge gains an electron less that at which it loses one. It is given only at sites where every carrier is on or beside the defect, and the spin on the Na changes in both steps with no bond between anions made or broken, so its mean needn't be the difference of the mean levels. A carrier counts as spread if under about half of it lies in a sphere of 15 atoms' volume. So small a cell can't hold a shallow, hydrogen-like state. A state with no unpaired electron is spin-restricted. Each method has its own state of each charge, which is the lowest that it found, except that one with a spread carrier has to be 0.7 eV lower to count, and one with a carrier trapped elsewhere 0.5 eV. Charges that weren't tried can be lower, as the film itself can trap further carriers. A bond is any contact within 0.45 Å of the covalent radii's sum that no third atom bridges at over 80°. Formation energies have the Fermi level at the method's own valence edge, and exchange atoms with bcc Na and hcp Zn. They leave out what the glass itself gained, where undoing the defect shows a gain. If the Na held all the change, its formal valence would be the charge plus 2. An atom's spin or share is that in its Voronoi cell.", "charges_tried": ["0", "−1"], "site": "6 of 6", "place_angstrom": [7.74, 6.73, 3.68], "bonds_of_the_Zn_that_was_there_in_r2scan": "O at 1.93, O at 1.93, O at 2.20, O at 2.20, O at 2.29 Å", "the_host_cells_atoms_by_number_of_bonds_in_r2scan": {"Ga": {"4": 10, "5": 4, "6": 1}, "In": {"5": 8, "6": 7}, "O": {"3": 29, "4": 31}, "Zn": {"3": 1, "4": 10, "5": 4}}, "structure_before_relaxing_made_from_the_r2scan_host": {"lattice_angstrom": [[10.852, 0.009, 0.116], [0.005, 11.096, 0.023], [0.115, 0.02, 10.898]], "positions_angstrom": {"Ga1": [1.98, 8.16, 0.97], "Ga2": [5.51, 4.21, 3.62], "Ga3": [10.78, 1.68, 2.45], "Ga4": [3.16, 4.22, 8.77], "Ga5": [2.85, 0.72, 4.8], "Ga6": [7.01, 8.14, 6.9], "Ga7": [9.15, 3.21, 10.74], "Ga8": [-0.01, 5.17, 2.72], "Ga9": [3.76, 7.09, 9.47], "Ga10": [5.55, 5.18, 7.57], "Ga11": [4.86, 7.73, 2.02], "Ga12": [4.9, 6.99, 5.09], "Ga13": [1.64, 10.48, 9.37], "Ga14": [3.97, 1.52, 7.95], "Ga15": [0.06, 2.41, 5.04], "In16": [0.74, 5.44, 10.12], "In17": [9.33, 0.13, 10.84], "In18": [3.83, 9.48, 6.91], "In19": [6.89, 8.58, 10.39], "In20": [1.81, 6.89, 6.87], "In21": [9.7, 8.4, 8.48], "In22": [9.42, 7.43, 0.89], "In23": [0.25, 2.29, 8.01], "In24": [10.63, 9.72, 3.07], "In25": [7.03, 9.74, 2.78], "In26": [8.84, 0.07, 5.67], "In27": [7.78, 1.88, 2.81], "In28": [2.65, 11.22, 1.82], "In29": [6.36, 1.34, 10.68], "In30": [6.59, 5.05, 0.94], "O31": [7.24, 0.03, 4.24], "O32": [2.4, 2.44, 8.46], "O33": [6.36, 2.83, 1.26], "O34": [9.89, 6.07, 4.13], "O35": [5.69, 9.21, 1.35], "O36": [6.45, 10.56, 9.72], "O37": [4.61, 5.48, 9.2], "O38": [4.25, 0.77, 0.54], "O39": [7.52, 0.29, 1.38], "O40": [4.84, 8.38, 10.06], "O41": [3.23, 7.75, 5.34], "O42": [2.32, 6.85, 10.66], "O43": [8.4, 1.73, 9.76], "O44": [2.53, 4.11, 10.57], "O45": [-0.14, 0.96, 6.41], "O46": [4.26, 1.05, 6.19], "O47": [8.71, 8.5, 2.8], "O48": [10.74, 3.49, 9.83], "O49": [7.59, 7.55, 8.59], "O50": [2.96, 8.03, 8.11], "O51": [9.97, 6.67, 9.68], "O52": [7.92, 4.44, 10.33], "O53": [2.38, 10.36, 5.8], "O54": [7.41, 1.24, 6.77], "O55": [4.79, 6.08, 1.21], "O56": [9.07, 9.21, 10.45], "O57": [1.63, 5.49, 5.31], "O58": [1.62, 2.02, 1.53], "O59": [10.26, 9.62, 5.09], "O60": [10.41, 0.04, 1.59], "O61": [4.02, 0.57, 3.37], "O62": [1.85, 5.41, 2.53], "O63": [0.33, 8.14, 1.71], "O64": [2.05, 2.44, 4.96], "O65": [2.31, 9.88, 11.06], "O66": [9.35, 2.55, 1.52], "O67": [4.03, 3.65, 2.54], "O68": [5.84, 9.59, 6.77], "O69": [3.09, 8.12, 2.42], "O70": [3.36, 10.88, 8.65], "O71": [6.24, 2.58, 4.07], "O72": [5.53, 6.85, 6.8], "O73": [7.85, 7.39, 5.49], "O74": [10.42, 3.55, 6.54], "O75": [10.58, 7.14, 6.85], "O76": [5.79, 7.75, 3.66], "O77": [4.19, 3.95, 7.16], "O78": [1.3, 11.23, 3.43], "O79": [8.48, 9.68, 7.24], "O80": [10.24, 5.44, 1.14], "O81": [9.61, 1.44, 4.08], "O82": [7.25, 4.56, 7.67], "O83": [7.41, 6.98, 0.69], "O84": [0.5, 0.83, 9.68], "O85": [4.46, 5.23, 4.71], "O86": [0.61, 9.52, 8.22], "O87": [7.01, 5.08, 3.0], "O88": [1.76, 5.32, 8.25], "O89": [5.48, 2.07, 8.86], "O90": [0.21, 3.41, 3.37], "Zn91": [6.93, 10.81, 7.91], "Zn92": [4.45, 10.25, 10.31], "Zn93": [3.23, 5.01, 1.14], "Zn94": [10.51, 5.32, 5.87], "Zn95": [1.59, 2.38, 10.54], "Zn96": [7.19, 2.69, 8.01], "Zn97": [9.67, 7.8, 5.23], "Zn98": [2.2, 3.36, 3.05], "Zn99": [2.99, 4.13, 5.66], "Zn100": [5.96, 1.13, 5.34], "Zn101": [0.63, 10.22, 6.4], "Zn102": [4.82, 1.91, 2.2], "Zn103": [8.26, 5.74, 8.96], "Zn104": [2.43, 6.71, 3.83], "Na105": [7.74, 6.73, 3.68]}}, "gap_in_hse06_ev": 2.77, "gap_in_r2scan_ev": 1.54, "levels": [{"charges": "0/−1", "above_valence_edge_in_hse06_ev": 1.13, "below_conduction_edge_in_hse06_ev": 1.64, "above_valence_edge_in_r2scan_ev": 0.29, "notes_on_hse06": ["Here the spin changes on the atoms beside the Na, and hardly on the Na itself."]}], "vertical_levels": [{"from_charge": "0", "to_charge": "−1", "above_valence_edge_in_hse06_ev": 2.37, "below_conduction_edge_in_hse06_ev": 0.4}, {"from_charge": "−1", "to_charge": "0", "above_valence_edge_in_hse06_ev": 0.13, "below_conduction_edge_in_hse06_ev": 2.63}], "states_in_hse06": [{"charge": "0", "unpaired_electrons": 1, "carriers": "on or beside the defect", "lowest_of_the_charges_tried_at_fermi_levels": "below 1.13 eV", "formation_energy_in_r2scan_ev": 1.26, "bonds_of_the_added_Na": "O at 2.22, O at 2.30, O at 2.33, O at 2.38, O at 2.42, O at 2.67 Å", "atoms_with_most_spin": [{"atom": "O73", "spin": 0.9, "from_the_added_atom_angstrom": 2.3, "bonds": "Ga at 1.89, Zn at 1.96, Na at 2.33 Å"}], "unpaired_electrons_tried_in_either_method": [1], "starts": {"HSE06": 3, "r²SCAN": 10}, "largest_force_ev_per_angstrom": 0.022, "relaxed_positions_of_atoms_that_moved_over_0.15_angstrom": {"Ga6": [6.98, 8.28, 7.06], "In17": [9.05, 0.09, 11.0], "In27": [7.74, 2.31, 2.73], "O31": [7.09, -0.38, 4.58], "O33": [6.23, 2.86, 1.13], "O39": [7.42, 0.45, 1.59], "O47": [8.77, 8.72, 2.68], "O61": [3.87, 0.47, 3.32], "O68": [5.76, 9.64, 7.04], "O71": [6.06, 2.35, 3.98], "O72": [5.72, 6.84, 6.7], "O73": [7.85, 7.7, 5.49], "O78": [1.14, 11.35, 3.4], "O81": [9.44, 1.48, 4.05], "O84": [0.6, 0.91, 9.61], "O87": [7.1, 4.57, 2.95], "Zn100": [5.93, 0.97, 5.36], "Na105": [7.8, 6.63, 3.42]}}, {"charge": "−1", "unpaired_electrons": 0, "lowest_of_the_charges_tried_at_fermi_levels": "above 1.13 eV", "formation_energy_in_r2scan_ev": 1.55, "correction_included_in_hse06_ev": 0.2, "bonds_of_the_added_Na": "O at 2.19, O at 2.23, O at 2.34, O at 2.38, O at 2.49 Å", "unpaired_electrons_tried_in_either_method": [0], "starts": {"HSE06": 1, "r²SCAN": 8}, "largest_force_ev_per_angstrom": 0.014, "relaxed_positions_of_atoms_that_moved_over_0.15_angstrom": {"In17": [9.11, 0.07, 11.01], "In27": [7.75, 2.25, 2.73], "O31": [7.15, -0.28, 4.51], "O33": [6.24, 2.83, 1.13], "O34": [10.05, 6.12, 4.16], "O39": [7.44, 0.41, 1.56], "O47": [8.79, 8.7, 2.66], "O61": [3.91, 0.47, 3.34], "O68": [5.81, 9.61, 6.96], "O71": [6.08, 2.36, 3.98], "O87": [7.13, 4.56, 2.93], "Zn96": [7.08, 2.74, 7.89], "Zn100": [5.94, 0.97, 5.36], "Na105": [7.8, 6.59, 3.54]}}]}